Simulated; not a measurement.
{"formula": "MnCoRuSn", "space_group": "F-43m", "property": "orbital make-up of the electronic states", "method": {"name": "r²SCAN, with Löwdin's projections of the states", "program": "our DFT code", "known_error": "In our tests on 61 crystals, our DFT code and VASP agreed within 0.05 eV on a centre and 1 point on a share nine times in ten, but another choice of orbitals often changes a share by 10 to 60% of itself, and typically moves a centre by 0.1 eV, or by 0.3 for an early metal's d and 0.7 for a metal's p."}, "notes": ["Our DFT code projects the states on free atoms' orbitals, made orthogonal by Löwdin's method, and our own script averages over energy, so counts and shares are approximate.", "A shell's centre is the mean energy of the middle 80% of its filled states, over all its element's atoms, and its marks are the means around their 10% and 90% points. Its count includes its share of the bonds, so a formally empty shell has one too.", "Energies are from the Fermi level, and states are counted down to −12 eV, or −17 for Sn 5s and Sn 5p. A shell may have gaps between its marks, so its centre is a mean and needn't be a level. Weight in a distant band can pull a mark far out, and the centre too.", "Densities of states are of both spins, and are converged to about 5%, except beside narrow peaks and in dips. Those at the Fermi level are averaged over about 0.1 eV, so beside a steep edge they take in its tail.", "The rest of the states lies in shells that aren't named, such as most elements' outer s, or in no orbital, as between the atoms. Most metals' empty p shells aren't projected on, so their neighbours' counts and shares take in part of that weight.", "These states are calculated without spin–orbit coupling, which would split Sn 5p.", "The remaining notes are on the crystal's structure and ground state.", "r²SCAN puts the magnetic metals Cr, Fe and Co too low in energy beside many of their compounds, so one that has been made can seem unstable, most of all where that element is among its competing phases.", "r²SCAN can give a metal moments that are too large, or that the real one lacks, and can choose the wrong order."], "caution": "The crystal's structure or ground state is in some doubt; see the notes after the results.", "values": {"filled_shells": {"Mn 3d": {"electrons_per_atom": 5.6, "centre_eV": -2.88, "lower_mark_eV": -4.6, "upper_mark_eV": -1.2}, "Co 3d": {"electrons_per_atom": 7.9, "centre_eV": -2.16, "lower_mark_eV": -4.0, "upper_mark_eV": -0.9}, "Ru 4d": {"electrons_per_atom": 7.7, "centre_eV": -2.48, "lower_mark_eV": -4.9, "upper_mark_eV": -0.9}, "Sn 5s": {"electrons_per_atom": 1.3, "centre_eV": -8.79, "lower_mark_eV": -10.1, "upper_mark_eV": -4.2}, "Sn 5p": {"electrons_per_atom": 3.0, "centre_eV": -4.24, "lower_mark_eV": -6.2, "upper_mark_eV": -1.5}}, "states_at_the_fermi_level_per_eV_per_atom": 0.31, "mean_states_per_eV_per_atom_in_ranges_from_the_fermi_level": {"−1.5 to 0 eV": 0.92, "−0.3 to 0 eV": 0.39, "0 to 0.3 eV": 0.29, "0 to 1.5 eV": 0.5}, "shares_at_the_fermi_level_percent": {"Ru 4d": 35, "Co 3d": 22, "Mn 3d": 21, "Sn 5p": 12, "Sn 5s": 2, "the rest": 9}, "states_at_the_fermi_level_per_eV_per_atom_of_its_element": {"Mn 3d": 0.26, "Co 3d": 0.27, "Ru 4d": 0.43, "Sn 5s": 0.019, "Sn 5p": 0.15}}, "structure": {"cell": {"a": 6.145}, "sites": [["Mn", "4a", 0, 0, 0], ["Co", "4c", 0.25, 0.25, 0.25], ["Ru", "4d", 0.75, 0.75, 0.75], ["Sn", "4b", 0.5, 0.5, 0.5]], "relaxed_in": "r²SCAN", "starting_structure": "a calculated one from the Open Quantum Materials Database"}, "ground_state": {"method": "r²SCAN", "program": "our DFT code", "energy_above_hull_meV_per_atom": 39, "magnetic_order": "antiferromagnetic"}, "notes_on_the_results": {"notes": ["Within 1.5 eV of the Fermi level the density of states, per eV and atom and averaged over about 0.1 eV, is highest (2.00) at the lower end of that range. Within 1.5 eV of the Fermi level it is lowest (0.29) at +1.35 eV.", "The remaining notes are on the crystal's structure and ground state.", "In its magnetic order, a distortion shifts atoms by up to 0.04 Å, which is averaged out in the structure that is given."]}, "run_times": {"this_property": ["Our DFT code, r²SCAN single point with density of states (8 atoms, 10×10×10 k-mesh, 18×18×18 k-mesh for the density of states, spin-polarised): 2.3 min on 16 vCPUs (AMD EPYC)."]}}